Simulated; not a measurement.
{"formula": "LaCuBN", "space_group": "P4/nmm", "property": "optical response and colour of a metal", "method": {"name": "r²SCAN", "program": "dft", "known_error": "In our tests on 21 metals, its reflectance near 633 nm missed the measured one by 4 percentage points in the median, but by 19 to 28 in copper, TiN and AuAl₂, and in an earlier test by 38 in VN."}, "notes": ["The spectrum is that of independent particles, without local fields or spin–orbit coupling. The free electrons' damping isn't calculated, but taken as 0.1 eV. The transitions between bands are smeared by 0.1 eV, and their lifetimes, which would smooth peaks and dips, are left out.", "A reflectance is a flat surface's at normal incidence, and the colour is that of its mirror reflection in daylight. They and ε are means over polarisations. The film is free-standing and has that mean ε, and the sunlight is AM1.5G. The sphere is far smaller than the wavelength, and a value for a range is a mean over photon energy. The dip is the lowest clear local minimum from 390 to 750 nm, and its place is only rough.", "r²SCAN puts the filled d bands of Cu too high, so any transitions from them begin too low, in a true metal by some tenths of an eV. r²SCAN misplaces the f levels of La, so the transitions from or to them are unreliable.", "The lowest plasmon is taken as the first energy at which ε₁ rises through zero with an ε₂ under 2, or under 5 if that zero is sharp. The strongest peak of energy loss can lie far higher."], "values": {"unscreened_plasma_energy_of_free_electrons_eV": 5.09, "least_unscreened_plasma_energy_over_polarisations_eV": 4.03, "polarisation_of_plasmon_and_onset": "across c", "lowest_plasmon_eV": 2.36, "interband_onset_eV": null, "width_of_clear_window_above_plasmon_eV": 0.0, "reflectance_percent": {"450 nm": 27, "550 nm": 32, "633 nm": 51, "650 nm": 58}, "permittivity_at_633_nm": {"ε1": -2.9, "ε2": 3.5}, "dip_in_reflectance": {"wavelength_nm": 500, "reflectance_percent": 20}, "interband_ε2": {"0.5 eV": 22, "0.75 eV": 25, "1 eV": 24, "1.25 eV": 12, "1.5 eV": 6.2, "2 eV": 3.1, "3 eV": 5.3, "5 eV": 5.6}, "plasmonic_quality_−ε1/ε2_at_633_nm": 0.81, "colour_CIELAB": {"L*": 65, "a*": 17, "b*": 12, "C*": 21}, "sunlight_absorbed_by_an_opaque_piece_percent": 42, "daylight_through_a_10_nm_film_percent": 67, "width_of_hyperbolic_range_eV": 0.0, "absorption_of_a_small_sphere_in_water_um2_per_um3": {"400 to 700 nm": 31, "700 to 1350 nm": 8.1}, "mean_interband_ε2_from_800_to_2500_nm": 18}, "structure": {"origin_choice": 2, "cell": {"a": 3.727, "c": 7.839}, "sites": [["La", "2c", 0.25, 0.25, 0.3285], ["Cu", "2a", 0.75, 0.25, 0], ["B", "2c", 0.25, 0.25, 0.8353], ["N", "2c", 0.25, 0.25, 0.6528]], "relaxed_in": "r²SCAN", "starting_structure": "a calculated one from the Alexandria database"}, "ground_state": {"method": "r²SCAN", "program": "dft", "energy_above_hull_meV_per_atom": 103, "magnetic_order": "none"}, "notes_on_the_results": {"notes": ["The free electrons' plasma energy is 5.09 eV (5.5 across c and 4.0 along c). The plasmon is given for light polarised across c, where the crystal conducts best. With the transitions between bands, the lowest plasmon lies at 2.36 eV, where that polarisation's ε₁ rises through zero and ε₂, with the free electrons' part, is 2.0. With such a loss a zero counts only if its width is under a fifth of its energy, and this one's width is 0.39 eV. By axis, the lowest plasmons are: 2.36 eV across c and 2.00 eV along c.", "Up to 8 eV, the mean ε₂ of the transitions between bands has local peaks of 30 at 0.9 eV, 6.9 at 3.4 eV and 6.6 at 4.7 eV. For light polarised across c, the ε₂ of the transitions between bands is already over 1 at 0.3 eV, the lowest energy that is looked at, so no onset is given. It is over 1 at the plasmon, so no clear window, in which it would stay under 1, opens there.", "At 633 nm, by axis, ε is −3.6 + 3.1i across c and −1.3 + 4.2i along c. Depending on the polarisation, it reflects 58% across c and 37% along c, a contrast of 21 points.", "Between 0.5 and 5 eV, a small sphere of it in water absorbs with its most prominent peak at 1.95 eV, where its cross-section for each volume is 58 μm² per μm³ and ε is −3.7 + 3.1i for the polarisation that absorbs most. The sphere's plasmon needs ε₁ near −3.5 and a small ε₂.", "From 2.01 eV to 2.36 eV, ε₁ is negative for one polarisation and positive for another, and that is the widest of several such stretches. But to count as hyperbolic it has to be larger in size than ε₂ in both, and no such range is 0.05 eV wide. Within that stretch it comes nearest at 2.15 eV, where ε is −2.0 + 2.6i across c and 3.8 + 4.8i along c."]}, "run_times": {"this_property": ["r²SCAN single point with independent-particle optics (8 atoms, 512 k-points, 99 bands, k·p interpolation between the k-points): 66 s on 4 vCPUs (Intel Xeon)."]}}